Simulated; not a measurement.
{"formula": "TlGa2I3", "space_group": "I4/mmm", "property": "band gap", "method": {"name": "HSE06, without phonons or spin–orbit coupling, but for the values that name the coupling", "program": "dft", "known_error": "In our tests on ten halides of Tl or Pb, HSE06 without spin–orbit coupling missed the measured gap by 0.3 eV on average, either way."}, "notes": ["The change that spin–orbit coupling makes to the gap is from HSE06 made self-consistent with it.", "In our tests on five halides of Tl or Pb, HSE06's gap with the coupling was 0.4 to 1.0 eV narrower than the measured one.", "Coordinates of k are in the reciprocal axes of the conventional cell."], "structure": {"cell": {"a": 4.731, "c": 19.975}, "sites": [["Tl", "2a", 0, 0, 0], ["Ga", "4e", 0, 0, 0.3318], ["I", "2b", 0, 0, 0.5], ["I", "4e", 0, 0, 0.1733]], "relaxed_in": "r²SCAN+rVV10", "starting_structure": "a calculated one from the Alexandria database"}, "values": {"band_gap_eV": 2.12, "gap_type": "direct", "valence_top_at": "zone-boundary point k = (0.5, 0, 0.5)", "conduction_bottom_at": "zone-boundary point k = (0.5, 0, 0.5)", "least_direct_gap_eV": 2.12, "band_gap_with_spin_orbit_eV": 1.96, "least_direct_gap_with_spin_orbit_eV": 1.96}, "ground_state": {"method": "r²SCAN+rVV10", "program": "dft", "energy_above_hull_meV_per_atom": 137, "band_gap_eV": 1.79, "band_gap_with_spin_orbit_eV": 1.64, "magnetic_order": "none"}, "run_times": {"this_property": ["HSE06 single point with band energies, 2 runs (6 atoms, bands at 1 k-point): 7 s (25 k-points) and 17 s (75 k-points) on 16 vCPUs (Intel Xeon).", "HSE06+SOC single point with band energies (6 atoms, 25 k-points, bands at 1 k-point): 62 s on 16 vCPUs (Intel Xeon).", "Together these used 23 vCPU-minutes."]}}